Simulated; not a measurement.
{"formula": "UIrGe2", "space_group": "Immm", "property": "Mössbauer parameters", "of": {"nucleus": "193Ir"}, "method": {"name": "r²SCAN", "program": "dft", "known_error": "These runs use the DFT code's usual PAW data, as the ground state did."}, "notes": ["The hyperfine field rests on the calculated magnetic order, leaves out its orbital and dipolar parts, which can be as large, and isn't given as a value. It has hardly been tested at this nucleus, and may be several times off.", "Spin–orbit coupling is left out, which can move the gradients at and beside U and Ir. In our tests it moved some heavy elements' by next to nothing, and Bi's in Bi₂Se₃ by over half.", "The gradients are those of the magnetic state, whose order, uneven filling of the orbitals or slight distortion can give a site a gradient or an asymmetry that the structure's symmetry forbids.", "Where the asymmetry is near 1, the signs and Vzz's axis say little.", "A range runs over a site's atoms, which the magnetic state makes differ.", "The line was fitted to shifts from −2.26 to +0.26 mm/s, so one outside that range may be further off.", "The remaining notes are on the crystal's structure and ground state.", "A partly filled 5f shell has several states in r²SCAN, and a calculation can end in one that is up to 0.1 eV per atom above the lowest, with another gap and another ranking of the magnetic orders. In our tests, r²SCAN's volumes for metals with moments on uranium ran from 4% too small to 7% too large.", "DFT can miss strong correlation in the 5f bands of uranium, so the real states at the Fermi level may be quite different.", "r²SCAN can give a metal moments that are too large, or that the real one lacks, and can choose the wrong order."], "caution": "The crystal's structure or ground state is in some doubt; see the notes after the results.", "values": {"sites": {"Ir": {"isomer_shift_mm_per_s": {"from": 0.23, "to": 0.28}, "quadrupole_splitting_mm_per_s": {"from": 1.83, "to": 1.89}, "Vzz_1e21_V_per_m2": {"from": 10.3, "to": 10.9}, "asymmetry": {"from": 0.87, "to": 0.99}, "contact_hyperfine_field_T": null}}}, "structure": {"cell": {"a": 4.303, "b": 8.834, "c": 16.218}, "sites": [["U", "4g", 0, 0.2444, 0], ["U", "4i", 0, 0, 0.2067], ["Ir", "8l", 0, 0.2486, 0.3555], ["Ge", "4i", 0, 0, 0.4249], ["Ge", "4j", 0.5, 0, 0.0751], ["Ge", "8l", 0, 0.3436, 0.2003]], "relaxed_in": "r²SCAN", "starting_structure": "a calculated one from the Materials Project"}, "ground_state": {"method": "r²SCAN", "program": "dft", "energy_above_hull_meV_per_atom": 0, "magnetic_order": "antiferromagnetic"}, "notes_on_the_results": {"notes": ["The parameters are for atoms at rest. Velocities are for the γ ray of 73 keV. The splitting has the sign of eQVzz, for the ground level's tabulated quadrupole moment Q of +751 mb (Stone, IAEA, INDC(NDS)-0833, 2021).", "At Ir the asymmetry is so near 1 that the quadrupole splitting and Vzz have no sign.", "At Ir the calculation gives a contact hyperfine field of size 3.7 to 4.1 T.", "By Löwdin's projections in the DFT code, Ir's d orbitals hold 7.99 electrons, and dxy + dx²−y² − (dxz + dyz)/2 − dz² is −0.06, with z along the axis of Vzz. These counts move charge from anions to cations, so they compare only between sites with like neighbours, and to about 0.03 electron. A positive imbalance makes Vzz more positive, but uneven p orbitals, which aren't counted, often outweigh it.", "The isomer shift is against Ir metal, from the density at the nucleus by a straight line that is fitted to the measured shifts of 7 sites. So few sites make the known error itself unsure, and five of them are complex ions, which we calculated in salts of our own choice.", "The remaining notes are on the crystal's structure and ground state.", "The ground state's moments on uranium are the spins alone, without the orbital moments that spin–orbit coupling brings. The real moments on uranium, and their order, may be quite different, and in many such metals they vanish.", "In its magnetic order, a distortion strains the crystal by up to 0.7% and shifts atoms by up to 0.05 Å, which is averaged out in the structure that is given."]}, "run_times": {"this_property": ["r²SCAN single point with electric field gradients (32 atoms, 180 k-points, spin-polarised): 16 min on 16 vCPUs (Intel Xeon).", "r²SCAN single point with electric field gradients on a coarser k-mesh as a check (32 atoms, 100 k-points, spin-polarised): 9.2 min on 16 vCPUs (Intel Xeon).", "r²SCAN single point (32 atoms, 180 k-points, spin-polarised): 24 min on 16 vCPUs (AMD EPYC).", "Together these used 13 vCPU-hours."]}}